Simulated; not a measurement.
{"formula": "Ca4BiPO", "space_group": "I4mm", "property": "infrared spectrum", "method": {"name": "r²SCAN, from the harmonic vibrations at Γ and the Born charges", "program": "dft", "known_error": "In our tests of r²SCAN on 200 measured infrared and Raman lines of 41 crystals, half of the frequencies were within 1.6% and nine in ten within 7%, soft ones worst, but no intensity was compared with a measurement."}, "notes": ["By symmetry, the optical modes are B1, seen in Raman spectra alone; and 5A1 + 6E, seen in both Raman and infrared spectra.", "Only a few kinds of bond are examined in naming a mode's motion, so it may also stretch others.", "The lines are at their harmonic, transverse frequencies. Stability away from Γ wasn't calculated. Intensities are areas, averaged over directions and for a mole of the formula as it's written. A relative one has the largest as 100, and is null where symmetry forbids the line. Brackets give the direction of the field that is absorbed. Only the main shares of the kinetic energy are given.", "The values leave out spin–orbit coupling.", "The remaining notes are on the crystal's structure and ground state.", "Without spin–orbit coupling, the gap in r²SCAN of a compound of Pb, Bi or Po can be far wider than the real one, as it is in PbTe and Bi₂Te₃.", "With spin–orbit coupling a gap in r²SCAN is usually too narrow, so it needn't be nearer the real one than the gap without."], "structure": {"cell": {"a": 4.585, "c": 16.238}, "sites": [["Ca", "2a", 0, 0, 0], ["Ca", "2a", 0, 0, 0.3528], ["Ca", "4b", 0, 0.5, 0.1549], ["Bi", "2a", 0, 0, 0.8031], ["P", "2a", 0, 0, 0.5308], ["O", "2a", 0, 0, 0.1409]], "relaxed_in": "r²SCAN", "starting_structure": "a calculated one from the Open Quantum Materials Database"}, "values": {"infrared_active_lines": 11, "strongest_line_cm-1": 378, "its_intensity_km_per_mol": 1271, "total_intensity_km_per_mol": 4495, "highest_polar_longitudinal_frequency_cm-1": 418, "lines": [{"frequency_cm-1": 83, "symmetry": "E (⊥ c)", "relative_intensity": 10, "raman_active": true, "kinetic_energy": "Ca 50%, Bi 41%"}, {"frequency_cm-1": 104, "symmetry": "E (⊥ c)", "relative_intensity": 36, "raman_active": true, "kinetic_energy": "Ca 70%, P 27%"}, {"frequency_cm-1": 125, "symmetry": "A1 (∥ c)", "relative_intensity": 10, "raman_active": true, "kinetic_energy": "Ca 48%, Bi 46%"}, {"frequency_cm-1": 139, "symmetry": "B1", "relative_intensity": null, "raman_active": true, "kinetic_energy": "Ca 100%"}, {"frequency_cm-1": 145, "symmetry": "E (⊥ c)", "relative_intensity": 3, "raman_active": true, "kinetic_energy": "Ca 90%"}, {"frequency_cm-1": 153, "symmetry": "A1 (∥ c)", "relative_intensity": 0, "raman_active": true, "kinetic_energy": "Ca 81%, O 16%"}, {"frequency_cm-1": 172, "symmetry": "E (⊥ c)", "relative_intensity": 77, "raman_active": true, "kinetic_energy": "P 54%, Ca 45%"}, {"frequency_cm-1": 241, "symmetry": "A1 (∥ c)", "relative_intensity": 41, "raman_active": true, "kinetic_energy": "P 71%, Ca 28%"}, {"frequency_cm-1": 253, "symmetry": "E (⊥ c)", "relative_intensity": 15, "raman_active": true, "kinetic_energy": "Ca 86%"}, {"frequency_cm-1": 275, "symmetry": "A1 (∥ c)", "relative_intensity": 14, "raman_active": true, "kinetic_energy": "Ca 85%"}, {"frequency_cm-1": 350, "symmetry": "A1 (∥ c)", "relative_intensity": 47, "raman_active": true, "kinetic_energy": "O 80%, Ca 20%", "motion": "stretches Ca–O"}, {"frequency_cm-1": 378, "symmetry": "E (⊥ c)", "relative_intensity": 100, "raman_active": true, "kinetic_energy": "O 78%, Ca 21%", "motion": "stretches Ca–O"}]}, "ground_state": {"method": "r²SCAN", "program": "dft", "energy_above_hull_meV_per_atom": 7, "magnetic_order": "none"}, "notes_on_the_results": {"notes": ["The Born charges, as means over directions and each element's atoms, are 2.29 for Ca, −2.74 for Bi, −3.27 for P and −3.15 for O."]}, "run_times": {"this_property": ["r²SCAN DFPT Γ-point phonons, permittivity and Born charges with their ground state (7 atoms, 100 k-points, 600-point k-mesh for the density and further k-points of its own for the field's response): 68 s on 16 vCPUs (Intel Xeon)."]}}